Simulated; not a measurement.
{"material": "NiSb with Ag on 5 of 10 Ni sites and Pb on 5 of 10 Sb sites", "family": "alloyed compounds of solder joints and wire bonds", "design": {"compound": "NiSb", "pad_additive": "Ag", "pad_percent": 50, "solder_additive": "Pb", "solder_percent": 50}, "formula": "NiAgSbPb", "started_from": "a measured structure of the plain compound (Acta Chemica Scandinavica 23, 2621, 1969; Crystallography Open Database 1538728)", "space_group_of_that_start": "P6_3/mmc", "method": "r²SCAN, at 0 K, with the cell and atoms relaxed and without spin–orbit coupling", "check_against_measurements": {"summary": "For plain compounds the change of volume passed its check against diffraction, where differences between two missed by 1.6 percentage points (root mean square, 106 crystals), or 2.1 for those of Fe and Co (19). So did an additive's effect on it in alloys without Fe or Co, missing by 0.8 in 10 series. The heat was compared with calorimetry on 52 crystals, and on 11 additions, whose effects it missed by 3.7 kJ for each mole of atoms, against a bar of 2.5, and the energy above rivals is unchecked.", "properties": {"change of volume": {"bar": "missed, with an error in an additive's effect of 1.01 percentage points in alloys with Fe or Co, the only ones that missed, against a bar of 1 and 1.7 for predicting no change", "least_change_taken_as_resolved": "2.2 percentage points"}, "heat of reaction": {"bar": "missed, with an error in a change of 11 kJ for each mole of atoms, against a bar of 8 and 27 for predicting no change", "least_change_taken_as_resolved": "11.1 kJ/mol of atoms"}}}, "warnings": "The compound is in the lowest of the ordered structures that were tried, which isn't always the one that is known, and it may form only when hot or under pressure. Most measured compounds of Cu, Ni, Fe and Co give out more heat than is calculated, so a positive heat needn't mean that one doesn't form. The rivals are the elements and a list of binary compounds, calculated in the same way, with no solid solutions or ternary compounds. Phonons aren't tested.", "volume_change_on_forming_from_the_solid_elements_percent": -6.16, "heat_of_formation_kJ_per_mole_of_atoms": -1.61, "energy_above_its_rivals_kJ_per_mole_of_atoms": 10.68, "rivals_lowest_mixture_by_shares_of_the_atoms": {"Ag": 0.25, "Pb": 0.25, "NiSb": 0.5}, "largest_move_of_an_atom_on_relaxing_angstrom": 0.32, "largest_strain_of_the_cells_shape_percent": 2.1, "passes_the_test_of_stability": false, "test_of_stability": "On relaxing, no atom moves by over 0.6 Å and the cell's shape strains by at most 12%. The crystal also lies at most 5 kJ for each mole of atoms above its rivals, or, if the compound without additives already lies above its own rivals, at most 5 kJ more than that.", "volume_cubic_angstrom_per_atom": 21.246, "density_g_per_cm3": 9.682, "structure_before_relaxing": {"cell_angstrom": [[4.2209, 0.0, 0.0], [-2.1104, 3.6554, 0.0], [0.0, 0.0, 5.5091]], "symbols": ["Ag", "Ni", "Pb", "Sb"], "fractional_positions": [[0.0, 0.0, 0.0], [0.0, 0.0, 0.5], [0.33333, 0.66667, 0.25], [0.66667, 0.33333, 0.75]]}, "structure_after_relaxing": {"cell_angstrom": [[4.1763, 0.0, 0.0], [-2.0881, 3.6168, 0.0], [0.0, 0.0, 5.6264]], "symbols": ["Ag", "Ni", "Pb", "Sb"], "fractional_positions": [[0.0, 0.0, -0.00255], [0.0, 0.0, 0.51853], [0.33333, 0.66667, 0.29161], [0.66667, 0.33333, 0.69234]]}, "additives_sites": "One ordered arrangement, the lowest that the learned potential PET-MAD found on relaxing candidates. It also gave the starting volume.", "run_times": ["search of arrangements with the learned potential PET-MAD (20 atoms): 121 s on 16 vCPUs (AMD EPYC).", "r²SCAN relaxation of the cell, 2 runs (4 atoms): 143 to 229 s each on 4 vCPUs (AMD EPYC).", "r²SCAN bands in the DFT code (4 atoms): 36 s on 16 vCPUs (Intel Xeon)."]}